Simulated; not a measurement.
{"formula": "CePtGe", "space_group": "Pmmn", "property": "vacancy", "of": {"defect": "Ge vacancy", "charge": 0}, "method": {"name": "r²SCAN supercell, relaxed in a fixed cell", "program": "dft", "known_error": "In 25 pure metals the vacancy's energy was 0.3 eV from the measured one on average and up to 1.1 eV off; no alloy or metallic compound was checked, and of magnetic compounds only two oxides, whose O vacancies were 0.3 and 0.9 eV too high."}, "notes": ["An element's sites are numbered in the order in which the structure lists them.", "The values leave out spin–orbit coupling.", "The remaining notes are on the crystal's structure and ground state.", "r²SCAN leaves the 4f electron of trivalent Ce at the Fermi level, which can make an insulator a metal. A partly filled 4f shell has several states in r²SCAN, and a calculation can end in one that is up to 0.1 eV per atom above the lowest.", "r²SCAN can give a metal moments that are too large, or that the real one lacks, and can choose the wrong order."], "caution": "The crystal's structure or ground state is in some doubt; see the notes after the results.", "values": {"formation_energy_with_its_atom_put_in_its_element_eV": null, "element_as": null, "change_of_net_moment_muB": null}, "structure": {"origin_choice": 2, "cell": {"a": 4.465, "b": 14.747, "c": 7.606}, "sites": [["Ce", "2a", 0.25, 0.25, 0.2031], ["Ce", "2b", 0.25, 0.75, 0.2124], ["Ce", "4e", 0.25, 0.0034, 0.2841], ["Pt", "4e", 0.25, 0.1378, 0.5755], ["Pt", "4e", 0.25, 0.6041, 0.9183], ["Ge", "4e", 0.25, 0.1036, 0.9095], ["Ge", "4e", 0.25, 0.6555, 0.5888]], "relaxed_in": "r²SCAN", "starting_structure": "a calculated one from the Materials Project"}, "ground_state": {"method": "r²SCAN", "program": "dft", "energy_above_hull_meV_per_atom": 0, "magnetic_order": "ferrimagnetic", "kind_of_order_is_decided_in_this_method": false}, "notes_on_the_results": {"notes": ["Its energy isn't settled. The relaxation of its likeliest form didn't finish, and that may lie lower than the rest. In a supercell of 96 atoms that repeats every 11.7 Å, the calculation gave 2.61 eV for the vacancy on Ge2, against Ge (space group Fd-3m). The vacancy is set against the supercell relaxed without it, which lies 0.04 eV under the undistorted crystal. The cell's net moment changed by +0.63 μB. A lone vacancy's energy in this crystal may be very different, so nothing here counts as a value. A learned potential (PET-OMat) gave DFT its first guess.", "The remaining notes are on the crystal's structure and ground state.", "The magnetic order is undecided, since the lowest states are too close to rank with confidence.", "In its magnetic order, a distortion shifts atoms by up to 0.06 Å, which is averaged out in the structure that is given."]}, "run_times": {"this_property": ["The learned potential PET-OMat, relaxations of a supercell with a vacancy (95 atoms, 8 defect positions): 75 s on 16 vCPUs (Intel Xeon).", "r²SCAN relaxation in a fixed cell, with its SCF unconverged, 4 runs (95 atoms, 8 k-points, spin-polarised): 1.8 to 2.1 h each on 16 vCPUs (AMD EPYC), summing to 7.7 h.", "r²SCAN relaxation in a fixed cell, out of memory, 4 runs (95 atoms, 8 k-points, spin-polarised): 3 s each on 32 vCPUs (Intel Xeon), summing to 12 s.", "r²SCAN relaxation in a fixed cell, unfinished, 4 runs (95 atoms, 8 k-points, spin-polarised): 5.0 h each on 16 vCPUs (Intel Xeon), summing to 20 h.", "r²SCAN relaxation in a fixed cell, 5 runs (8 k-points, spin-polarised): from 6.3 min (96 atoms, 5 steps) to 8.2 min (95 atoms, 8 steps) on 16 vCPUs, summing to 35 min.", "r²SCAN single point, 6 runs (spin-polarised): from 34 s (24 atoms, 32 k-points) to 9.1 min (95 atoms, 8 k-points) on 16 vCPUs, summing to 32 min.", "r²SCAN single point, 5 runs (72 k-points, spin-polarised): from 11 min (96 atoms) to 30 min (95 atoms) on 32 vCPUs, summing to 1.7 h.", "Together these used 516 vCPU-hours.", "Its runs, timed or not, include those on the perfect crystal, but not any shared ones behind its element's energy."]}}